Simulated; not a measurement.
{"formula": "Ir2Te2BrCl", "space_group": "Pmm2", "property": "Mössbauer parameters", "of": {"nucleus": "193Ir"}, "method": {"name": "r²SCAN+rVV10", "program": "dft", "known_error": "These runs use's own PAW data, which differ from the ground state's."}, "notes": ["Spin–orbit coupling is left out, which can move the gradients at and beside Ir and Te. In our tests it moved some heavy elements' by next to nothing, and Bi's in Bi₂Se₃ by over half."], "caution": "The crystal's structure or ground state is in some doubt; see the notes after the results.", "values": {"sites": {"Ir1": {"isomer_shift_mm_per_s": -0.74, "quadrupole_splitting_mm_per_s": -2.09, "Vzz_1e21_V_per_m2": -13.1, "asymmetry": 0.48, "Vzz_axis": "along a"}, "Ir2": {"isomer_shift_mm_per_s": -0.65, "quadrupole_splitting_mm_per_s": -2.36, "Vzz_1e21_V_per_m2": -14.1, "asymmetry": 0.74, "Vzz_axis": "along a"}}, "mean_isomer_shift_mm_per_s": -0.69}, "structure": {"cell": {"a": 3.806, "b": 5.224, "c": 7.376}, "sites": [["Ir", "1a", 0, 0, 0], ["Ir", "1d", 0.5, 0.5, 0.3098], ["Te", "1b", 0, 0.5, 0.0734], ["Te", "1c", 0.5, 0, 0.2351], ["Br", "1b", 0, 0.5, 0.5468], ["Cl", "1c", 0.5, 0, 0.7808]], "relaxed_in": "r²SCAN+rVV10", "starting_structure": "a calculated one, made by putting other elements into a structure from the Materials Project or the Crystallography Open Database and relaxing it with the learned potential PET-OMat"}, "ground_state": {"method": "r²SCAN+rVV10", "program": "dft", "energy_above_hull_meV_per_atom": 77, "magnetic_order": "none"}, "notes_on_the_results": {"notes": ["The parameters are for atoms at rest. Velocities are for the γ ray of 73 keV. The splitting has the sign of eQVzz, for the ground level's tabulated quadrupole moment Q of +751 mb (Stone, IAEA, INDC(NDS)-0833, 2021). A site's number counts its element's sites in the structure's order.", "By Löwdin's projections in the DFT code, Ir1's d orbitals hold 8.03 electrons, and dxy + dx²−y² − (dxz + dyz)/2 − dz² is −0.01, with z along the axis of Vzz; Ir2's d orbitals hold 8.06 electrons, and dxy + dx²−y² − (dxz + dyz)/2 − dz² is −0.04, with z along the axis of Vzz. These counts move charge from anions to cations, so they compare only between sites with like neighbours, and to about 0.03 electron. A positive imbalance makes Vzz more positive, but uneven p orbitals, which aren't counted, often outweigh it.", "The isomer shift is against Ir metal, from the density at the nucleus by a straight line that is fitted to the measured shifts of 7 sites. So few sites make the known error itself unsure, and five of them are complex ions, which we calculated in salts of our own choice.", "The remaining notes are on the crystal's structure and ground state.", "The crystal's relaxation moved far from the starting structure.", "The ground state's bands, in r²SCAN+rVV10, touch or overlap only slightly, and that functional can close a real gap."]}, "run_times": {"this_property": ["r²SCAN+rVV10 single point with electric field gradients (6 atoms, 2,640 k-points): 2.5 min on 4 vCPUs (Intel Xeon).", "r²SCAN+rVV10 single point with electric field gradients on a coarser k-mesh as a check (6 atoms, 1,296 k-points): 37 s on 4 vCPUs (Intel Xeon).", "r²SCAN+rVV10 single point (6 atoms, 600 k-points): 56 s on 4 vCPUs (Intel Xeon).", "Together these used 16 vCPU-minutes."]}}